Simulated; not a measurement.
{"formula": "SrCaAl", "space_group": "Pnma", "property": "electric field gradients and quadrupole couplings", "method": {"name": "r²SCAN", "program": "dft", "known_error": "In our tests on 74 crystals, none a known magnet or with a U, 83 quadrupole couplings lay typically 10% from the measured ones, but small ones can be far off, and in four salts with nearly degenerate d orbitals Fe's Mössbauer splittings were mostly 1.6 to 3 times too large."}, "notes": ["The gradients are for atoms at rest. Vzz is the tensor's principal value of largest size. A coupling is the size of eQVzz/h, for the isotope's tabulated quadrupole moment Q (Stone, IAEA, INDC(NDS)-0833, 2021).", "The gradients are those of the magnetic state, whose order, uneven filling of the orbitals or slight distortion can give a site a gradient or an asymmetry that the structure's symmetry forbids. Where it makes a site's atoms differ, the largest is given. An NQR line leaves out the hyperfine field of that order, which would split it."], "caution": "Some of these results are doubtful; see the notes after them.", "values": {"sites": {"Sr": {"Vzz_1e21_V_per_m2": 2.89, "asymmetry": 0.4, "isotope": "87Sr", "quadrupole_coupling_size_MHz": 21.3, "highest_NQR_line_MHz": 3.51}, "Ca": {"Vzz_1e21_V_per_m2": 1.6, "asymmetry": 0.45, "isotope": "43Ca", "quadrupole_coupling_size_MHz": 1.58, "highest_NQR_line_MHz": 0.332}, "Al": {"Vzz_1e21_V_per_m2": 2.09, "asymmetry": 0.28, "Vzz_axis": "along a", "isotope": "27Al", "quadrupole_coupling_size_MHz": 7.42, "highest_NQR_line_MHz": 2.19}}}, "structure": {"cell": {"a": 8.024, "b": 5.243, "c": 9.971}, "sites": [["Sr", "4c", 0.0281, 0.25, 0.186], ["Ca", "4c", 0.154, 0.25, 0.5655], ["Al", "4c", 0.2553, 0.25, 0.8829]], "relaxed_in": "r²SCAN", "starting_structure": "a calculated one from the Alexandria database"}, "ground_state": {"method": "r²SCAN", "program": "dft", "energy_above_hull_meV_per_atom": 48, "magnetic_order": "antiferromagnetic"}, "notes_on_the_results": {"notes": ["By Löwdin's projections, Al's p orbital along the axis of Vzz holds 0.79 electrons, and the two across it 0.97 each on average. These counts move charge from anions to cations, so they compare only between sites with like neighbours, and to about 0.03 electron. In our tests an imbalance of under 0.2 electron followed the gradient poorly.", "At Sr and Ca, a coarser mesh of k-points may change the gradient by up to a quarter, or by 0.04 × 10²¹ V/m² where it is small.", "The remaining notes are on the crystal's structure and ground state.", "DFT often gives a metal weak moments that the real one lacks, so this one's may not be real."]}, "run_times": {"this_property": ["r²SCAN single point with electric field gradients, 2 runs (12 atoms, spin-polarised): 85 s (224 k-points) and 2.2 min (480 k-points) on 16 vCPUs (Intel Xeon).", "r²SCAN single point (12 atoms, 224 k-points, spin-polarised): 55 s on 16 vCPUs (AMD EPYC).", "Together these used 72 vCPU-minutes."]}}